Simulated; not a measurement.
{"series": "In on Zn's site in different crystals", "what_changes": "the host, in order of its band gap", "about": "These values are gathered from the members' own records, and the series may have further members that aren't given here. A pair of members is compared in the methods that have both. The methods disagree on it if two put it in opposite orders, each by more than any stated margin, and it's otherwise too close to tell if one is within that margin. Signs are counted likewise. A percentage is null where the mean size is within the margin. Agreement between methods doesn't show that they're right.", "quantities": [{"quantity": "the donor level, at which it stops being positive, in eV below the conduction-band bottom", "methods_and_checks": ["Each member is one guest atom in a supercell at one k-point, corrected for the cell's size, and usually by a larger cell in r²SCAN, which in narrow gaps has four. With VASP its structures were searched for in PBEsol and relaxed in r²SCAN, with rVV10 where that is named. The hybrids HSE06 and DD-RSH-CAM, in our DFT code, start mainly from those and from each other's, and r²SCAN's levels are set against HSE06's band edges, so the three aren't independent. Spin–orbit coupling is left out. Where an element has several sites, members may be on different ones. A value that isn't settled is left out, and the members' own records have further doubts. On 104 measured levels r²SCAN was 14% of the gap off on average, which passed our mark. It missed on 3d metals on a site and in Ge. On 105 measured levels HSE06 was 13% of the gap off on average, which passed our mark. It missed on 3d metals on a site, on interstitials and in Ge. On 98 measured levels DD-RSH-CAM was 16% of the gap off on average, which passed our mark. It missed on 3d metals on a site, on interstitials, in Ge, on single acceptors, on interstitial hydrogen and on 3d metals. The tests of the method as it's run here weren't blind: the calculation, and our rules for which values count, were refined after results on those cases had been seen, though nothing was fitted to them. In earlier blind tests against measurement, all three passed our mark on hydrogen and missed it on single donors, and r²SCAN passed it on 3d metals and missed it on single acceptors. A level in the gap is never negative, so the tally of signs says nothing here."], "members": [{"member": "ZnO (P6_3mc)", "note": "A hydrogen-like model gives it in each method.", "r²SCAN": 0.03, "HSE06": 0.03, "DD-RSH-CAM": 0.03}, {"member": "ZnTe (F-43m)", "note": "It is (+1/−1) in HSE06 and DD-RSH-CAM. It isn't settled in r²SCAN+rVV10.", "HSE06": 0.37, "DD-RSH-CAM": 0.66}, {"member": "ZnSe (F-43m)", "note": "It is (+1/−1) in DD-RSH-CAM. A hydrogen-like model gives it in r²SCAN and HSE06.", "r²SCAN": 0.02, "HSE06": 0.02, "DD-RSH-CAM": 0.04}, {"member": "MgZn7Se8 (F-43m)", "note": "A hydrogen-like model gives it in HSE06. It isn't settled in r²SCAN.", "HSE06": 0.02, "DD-RSH-CAM": 0.12}, {"member": "Zn2SnO4 (P4_122)", "note": "A hydrogen-like model gives it in each method.", "r²SCAN": 0.03, "HSE06": 0.03, "DD-RSH-CAM": 0.03}, {"member": "MgZn3Se4 (P-43m)", "note": "It is (+1/−1) in DD-RSH-CAM. A hydrogen-like model gives it in HSE06. It isn't settled in r²SCAN.", "HSE06": 0.03, "DD-RSH-CAM": 0.17}, {"member": "Zn4SeS3 (P-43m)", "note": "It is (+1/−1) in DD-RSH-CAM. It isn't settled in r²SCAN and HSE06.", "DD-RSH-CAM": 0.42}, {"member": "MgZnSe2 (P-4m2)", "note": "It isn't settled in r²SCAN+rVV10 and HSE06.", "DD-RSH-CAM": 0.35}, {"member": "ZnS (F-43m)", "note": "It isn't settled in r²SCAN.", "HSE06": 0.18, "DD-RSH-CAM": 0.39}], "agreement": {"margin": 0.05, "all methods": {"on_each_member's_sign": {"agree": 2, "disagree": 0, "too_close_to_tell": 5}, "on_each_pair's_order": {"agree": 11, "disagree": 0, "too_close_to_tell": 10}}, "HSE06 against DD-RSH-CAM": {"on_each_member's_sign": {"agree": 2, "disagree": 0, "too_close_to_tell": 5}, "on_each_pair's_order": {"agree": 11, "disagree": 0, "too_close_to_tell": 10}, "mean_difference": -0.109, "mean_absolute_difference_as_percent_of_the_mean_size": 52.8, "mean_absolute_difference_in_changes_between_members_as_percent_of_their_mean_size": 51.5}, "r²SCAN against DD-RSH-CAM": {"on_each_member's_sign": {"agree": 0, "disagree": 0, "too_close_to_tell": 3}, "on_each_pair's_order": {"agree": 0, "disagree": 0, "too_close_to_tell": 3}, "mean_difference": -0.00667, "mean_absolute_difference_as_percent_of_the_mean_size": null, "mean_absolute_difference_in_changes_between_members_as_percent_of_their_mean_size": null}}}, {"quantity": "the acceptor level, at which it turns negative, in eV above the valence-band top", "methods_and_checks": ["Each member is one guest atom in a supercell at one k-point, corrected for the cell's size, and usually by a larger cell in r²SCAN, which in narrow gaps has four. With VASP its structures were searched for in PBEsol and relaxed in r²SCAN, with rVV10 where that is named. The hybrids HSE06 and DD-RSH-CAM, in our DFT code, start mainly from those and from each other's, and r²SCAN's levels are set against HSE06's band edges, so the three aren't independent. Spin–orbit coupling is left out. Where an element has several sites, members may be on different ones. A value that isn't settled is left out, and the members' own records have further doubts. On 104 measured levels r²SCAN was 14% of the gap off on average, which passed our mark. It missed on 3d metals on a site and in Ge. On 105 measured levels HSE06 was 13% of the gap off on average, which passed our mark. It missed on 3d metals on a site, on interstitials and in Ge. On 98 measured levels DD-RSH-CAM was 16% of the gap off on average, which passed our mark. It missed on 3d metals on a site, on interstitials, in Ge, on single acceptors, on interstitial hydrogen and on 3d metals. The tests of the method as it's run here weren't blind: the calculation, and our rules for which values count, were refined after results on those cases had been seen, though nothing was fitted to them. In earlier blind tests against measurement, all three passed our mark on hydrogen and missed it on single donors, and r²SCAN passed it on 3d metals and missed it on single acceptors. A level in the gap is never negative, so the tally of signs says nothing here."], "members": [{"member": "ZnO (P6_3mc)", "note": "None is counted, though there may be one, in each method."}, {"member": "ZnTe (F-43m)", "note": "It is (+1/−1) in HSE06 and DD-RSH-CAM. It isn't settled in r²SCAN+rVV10.", "HSE06": 1.96, "DD-RSH-CAM": 2.15}, {"member": "ZnSe (F-43m)", "note": "It is (+1/−1) in DD-RSH-CAM. None was found in r²SCAN and HSE06.", "DD-RSH-CAM": 3.04}, {"member": "MgZn7Se8 (F-43m)", "note": "None is counted, though there may be one, in r²SCAN and HSE06.", "DD-RSH-CAM": 3.1}, {"member": "Zn2SnO4 (P4_122)", "note": "None is counted, though there may be one, in each method."}, {"member": "MgZn3Se4 (P-43m)", "note": "It is (+1/−1) in DD-RSH-CAM. None is counted, though there may be one, in r²SCAN and HSE06.", "DD-RSH-CAM": 3.21}, {"member": "Zn4SeS3 (P-43m)", "note": "It is (+1/−1) in DD-RSH-CAM. It isn't settled in r²SCAN and HSE06.", "DD-RSH-CAM": 3.29}, {"member": "MgZnSe2 (P-4m2)", "note": "None is counted, though there may be one, in r²SCAN+rVV10 and HSE06.", "DD-RSH-CAM": 3.46}, {"member": "MgZnO2 (Pmc2_1)", "note": "None is counted, though there may be one, in each method."}, {"member": "ZnS (F-43m)", "note": "None is counted, though there may be one, in r²SCAN.", "HSE06": 3.25, "DD-RSH-CAM": 3.76}], "agreement": {"margin": 0.05, "HSE06 against DD-RSH-CAM": {"on_each_member's_sign": {"agree": 2, "disagree": 0}, "on_each_pair's_order": {"agree": 1, "disagree": 0}, "mean_difference": -0.35, "mean_absolute_difference_as_percent_of_the_mean_size": 11.8, "mean_absolute_difference_in_changes_between_members_as_percent_of_their_mean_size": 19.9}}}, {"quantity": "formation energy from the elements at 0 K, with the Fermi level in mid-gap, in eV", "methods_and_checks": ["The guest comes from its element at 0 K, and any atom that it replaces returns to its own, so no compound limits their chemical potentials. The Fermi level is in the middle of HSE06's gap, and each method has its own lowest charge there. The elements have r²SCAN's structures and magnetic orders in each method, but for weak moments and moves worth under 0.05 eV, and any change that r²SCAN found in a larger supercell is added in each. Unless it's noted otherwise, the r²SCAN and rev-vdW-DF2 values are VASP's, shifted by our DFT code's difference from it on single points in r²SCAN. The HSE06 value comes from the same code and supercells as its levels, with no dispersion forces. The rev-vdW-DF2 value comes from single points in VASP on r²SCAN's structures and spins, at each charge within 0.5 eV of the lowest in r²SCAN. HSE06's and rev-vdW-DF2's formation energies haven't been checked against measurements."], "members": [{"member": "ZnO (P6_3mc)", "r²SCAN": -0.54, "HSE06": -0.3, "rev-vdW-DF2": -0.34}, {"member": "ZnTe (F-43m)", "HSE06": 0.9}, {"member": "ZnSe (F-43m)", "r²SCAN": 0.43, "HSE06": 0.57, "rev-vdW-DF2": 0.59}, {"member": "MgZn7Se8 (F-43m)", "r²SCAN": 0.34, "HSE06": 0.5, "rev-vdW-DF2": 0.53}, {"member": "Zn2SnO4 (P4_122)", "r²SCAN": -1.05, "HSE06": -0.81, "rev-vdW-DF2": -0.8}, {"member": "MgZn3Se4 (P-43m)", "r²SCAN": 0.29, "HSE06": 0.44, "rev-vdW-DF2": 0.46}, {"member": "Zn4SeS3 (P-43m)", "r²SCAN": 0.64, "HSE06": 0.78, "rev-vdW-DF2": 0.8}, {"member": "MgZnSe2 (P-4m2)", "r²SCAN+rVV10": 0.25, "HSE06": 0.44, "rev-vdW-DF2": 0.46}, {"member": "MgZnO2 (Pmc2_1)", "r²SCAN": -0.37, "HSE06": -0.15, "rev-vdW-DF2": -0.17}, {"member": "ZnS (F-43m)", "r²SCAN": 0.76, "HSE06": 0.9, "rev-vdW-DF2": 0.94}], "agreement": {"margin": 0.1, "all methods": {"on_each_member's_sign": {"agree": 9, "disagree": 0}, "on_each_pair's_order": {"agree": 32, "disagree": 0, "too_close_to_tell": 4}}, "rev-vdW-DF2 against HSE06": {"on_each_member's_sign": {"agree": 9, "disagree": 0}, "on_each_pair's_order": {"agree": 32, "disagree": 0, "too_close_to_tell": 4}, "mean_difference": 0.0111, "mean_absolute_difference_as_percent_of_the_mean_size": 4.5, "mean_absolute_difference_in_changes_between_members_as_percent_of_their_mean_size": 4.2}, "r²SCAN against HSE06": {"on_each_member's_sign": {"agree": 8, "disagree": 0}, "on_each_pair's_order": {"agree": 26, "disagree": 0, "too_close_to_tell": 2}, "mean_difference": -0.179, "mean_absolute_difference_as_percent_of_the_mean_size": 32.1, "mean_absolute_difference_in_changes_between_members_as_percent_of_their_mean_size": 7.4}}}]}